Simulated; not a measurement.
{"formula": "HoRh2Si2", "space_group": "I4/mmm", "property": "optical response and colour of a metal", "method": {"name": "r²SCAN", "program": "our DFT code", "known_error": "In our tests on 21 metals, its reflectance near 633 nm missed the measured one by 4 percentage points in the median, but by 19 to 28 in copper, TiN and AuAl₂, and in an earlier test by 38 in VN."}, "notes": ["The spectrum is that of independent particles, without local fields or spin–orbit coupling. The free electrons' damping isn't calculated, but taken as 0.1 eV. The transitions between bands are smeared by 0.1 eV, and their lifetimes, which would smooth peaks and dips, are left out.", "A reflectance is a flat surface's at normal incidence, and the colour is that of its mirror reflection in daylight. They and ε are means over polarisations. The film is free-standing and has that mean ε, and the sunlight is AM1.5G. The sphere is far smaller than the wavelength, and a value for a range is a mean over photon energy.", "The 4f electrons of Ho are held in the core, so every transition from or to them is missing.", "The lowest plasmon is taken as the first energy at which ε₁ rises through zero with an ε₂ under 2, or under 5 if that zero is sharp. The strongest peak of energy loss can lie far higher. Over 8 eV ε₁ often grazes zero, so the plasmon can be many eV wide, and another zero could have counted. Its energy hasn't been tested against measurement.", "The remaining notes are on the crystal's structure and ground state.", "Ho is calculated as trivalent, with its 4f electrons held in the core, so their moment and levels are left out. Its PAW file is pslibrary's, regenerated with an added f projector that was set by agreement with VASP."], "structure": {"cell": {"a": 4.028, "c": 9.914}, "sites": [["Ho", "2a", 0, 0, 0], ["Rh", "4d", 0, 0.5, 0.25], ["Si", "4e", 0, 0, 0.3782]], "relaxed_in": "r²SCAN", "starting_structure": "a measured one from the Crystallography Open Database"}, "values": {"unscreened_plasma_energy_of_free_electrons_eV": 4.4, "least_unscreened_plasma_energy_over_polarisations_eV": 3.79, "polarisation_of_plasmon_and_onset": "along c", "lowest_plasmon_eV": 17.02, "interband_onset_eV": null, "reflectance_percent": {"450 nm": 42, "550 nm": 55, "633 nm": 57, "650 nm": 58}, "permittivity_at_633_nm": {"ε1": -2.6, "ε2": 18}, "interband_ε2": {"0.5 eV": 43, "0.75 eV": 37, "1 eV": 36, "1.25 eV": 25, "1.5 eV": 21, "2 eV": 17, "3 eV": 9.4, "5 eV": 7.0}, "plasmonic_quality_−ε1/ε2_at_633_nm": 0.15, "colour_CIELAB": {"L*": 79, "a*": -4, "b*": 12, "C*": 13}, "sunlight_absorbed_by_an_opaque_piece_percent": 42, "daylight_through_a_10_nm_film_percent": 29, "width_of_hyperbolic_range_eV": 0.0, "absorption_of_a_small_sphere_in_water_um2_per_um3": {"400 to 700 nm": 22, "700 to 1350 nm": 4.8}, "mean_interband_ε2_from_800_to_2500_nm": 32}, "ground_state": {"method": "r²SCAN", "program": "our DFT code", "energy_above_hull_meV_per_atom": 0, "magnetic_order_without_4f_moments": "none"}, "notes_on_the_results": {"notes": ["The free electrons' plasma energy is 4.40 eV (3.8 across c and 5.4 along c). The plasmon is given for light polarised along c, where the crystal conducts best. That polarisation's ε₁ first rises through zero at 2.83 eV, but with an ε₂ of 4.3 that is too damped to count as a plasmon. With such a loss a zero counts only if its width is under a fifth of its energy, and this one's width is 0.71 eV. The lowest zero that is sharp, or has little loss, is the plasmon at 17.02 eV.", "For light polarised along c, the ε₂ of the transitions between bands is already over 1 at 0.3 eV, the lowest energy that is looked at, so no onset is given. A clear window, in which it stays under 1 just above the plasmon, is looked for only where the plasmon lies under 5 eV.", "At 633 nm, depending on the polarisation, it reflects 55% across c and 61% along c, a contrast of 6 points.", "Between 0.5 and 5 eV, a small sphere of it in water absorbs with its most prominent peak at 2.65 eV, where its cross-section for each volume is 34 μm² per μm³ and ε is −2.7 + 4.6i for the polarisation that absorbs most. By 5 eV that cross-section has risen further, to 52. The sphere's plasmon needs ε₁ near −3.5 and a small ε₂.", "From 0.68 eV to 1.89 eV, ε₁ is negative for one polarisation and positive for another, and that is the widest of several such stretches. But to count as hyperbolic it has to be larger in size than ε₂ in both, and no such range is 0.05 eV wide. Within that stretch it comes nearest at 0.88 eV, where ε is 12 + 30i across c and −43 + 61i along c."]}, "run_times": {"this_property": ["Our DFT code, r²SCAN single point with independent-particle optics (5 atoms, 864 k-points, 40 empty bands): 2.8 min on 4 vCPUs (AMD EPYC)."]}}